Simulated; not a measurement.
{"formula": "Th2PaPuSe4", "space_group": "P2/m", "property": "relaxed structure and formation energy", "method": {"name": "r²SCAN+rVV10", "program": "dft", "known_error": "On compounds of Pa to Cm in our tests, with or without rVV10, it missed over 50 measured formation enthalpies by 0.07 to 0.08 eV per atom and 147 volumes by 2.2% on average."}, "notes": ["A learned potential took the relaxation's first steps, and DFT finished it. No distortion of lower symmetry was looked for, except any that an order of spins or orbitals brings, so the crystal may be unstable against one.", "The values with spin–orbit coupling rest on a further run, with no atom moved and the spins started along c. All the others leave it out. With Pa to Cm we haven't tested the coupling's effect on the formation energy against measurement, and it can differ much between functionals and between programs.", "The hull is built from a list of measured and predicted phases of these elements, in the same method. Most of those were relaxed by a learned potential and then loosely by DFT, which in a few left the potential's cell as it was.", "In our tests the cohesive energies of Th to Cm missed by up to 1 eV per atom.", "The density takes Pu's mass number as 244.", "The states at the Fermi level are averaged over about 0.1 eV.", "A label such as Th1 counts that element's sites, in the structure's order.", "Our list of phases has no other structure of this formula, so none was compared.", "Few compounds of Pa have been made, so a missing competing phase is likelier than usual.", "A partly filled 5f shell has several states in r²SCAN, and a calculation can end in one that is up to 0.1 eV per atom above the lowest, with another gap and another ranking of the magnetic orders. In our tests, r²SCAN's volumes for metals with moments on uranium, plutonium or americium ran from 6% too small to 15% too large.", "The moments on protactinium and plutonium are the spins alone, without the orbital moment, which opposes the spin and is usually as large or larger. The real moments on protactinium and plutonium, and their order, may be quite different, and in many such metals they vanish. With five 5f electrons plutonium's real moment is about 1 μB at most, and with six it is zero, so a larger spin here doesn't mean a larger real moment.", "DFT can miss strong correlation in the 5f bands of protactinium and plutonium, so the real states at the Fermi level may be quite different.", "r²SCAN+rVV10 can give a metal moments that are too large, or that the real one lacks, and can choose the wrong order."], "structure": {"cell": {"a": 7.533, "b": 4.017, "c": 6.996, "beta": 107.74}, "sites": [["Th", "1a", 0, 0, 0], ["Th", "1e", 0.5, 0.5, 0], ["Pa", "1f", 0, 0.5, 0.5], ["Pu", "1g", 0.5, 0, 0.5], ["Se", "2m", 0.2485, 0, 0.7421], ["Se", "2n", 0.2542, 0.5, 0.2578]], "relaxed_in": "r²SCAN+rVV10", "before_relaxation": {"source": "a calculated one from the Alexandria database", "space_group": "P2/m", "cell": {"a": 7.167, "b": 4.119, "c": 7.244, "beta": 109.01}, "sites": [["Th", "1a", 0, 0, 0], ["Th", "1e", 0.5, 0.5, 0], ["Pa", "1f", 0, 0.5, 0.5], ["Pu", "1g", 0.5, 0, 0.5], ["Se", "2m", 0.2477, 0, 0.7398], ["Se", "2n", 0.2541, 0.5, 0.2611]]}}, "values": {"formation_energy_eV_per_atom": -1.682, "energy_above_hull_meV_per_atom": 31, "cohesive_energy_eV_per_atom": 5.94, "band_gap_eV": 0.0, "states_at_fermi_level_per_eV_per_atom": 0.74, "unenhanced_sommerfeld_coefficient_mJ_per_K2_per_mol_of_atoms": 1.74, "density_g_per_cm3": 10.34, "volume_Å3_per_atom": 25.2, "magnetic_order": "antiferromagnetic", "kind_of_order_is_decided_in_this_method": true, "net_moment_μB_per_formula_unit": 0.0, "formation_energy_with_spin_orbit_eV_per_atom": -1.66, "band_gap_with_spin_orbit_eV": 0.0, "states_at_fermi_level_with_spin_orbit_per_eV_per_atom": 0.79, "dimensions_of_bonding": 3, "is_polar": false, "nearest_neighbours_Å": {"Pu–Se": 2.9, "Pa–Se": 2.91, "Th–Se": 2.95}, "neighbours": {"Th1": "6 Se at 2.97 Å, 2 Th at 4.02 Å and 4 Pa at 4.03 Å [ThSe₆ octahedron, angles 85 to 95°]", "Th2": "6 Se (2 at 2.95 and 4 at 2.97 Å), 2 Th at 4.02 Å and 4 Pu at 4.03 Å [ThSe₆ octahedron, angles 85 to 95°]", "Pa": "6 Se (4 at 2.91 and 2 at 2.92 Å) [PaSe₆ octahedron, angles 85 to 95°]", "Pu": "6 Se at 2.90 Å [PuSe₆ octahedron, angles 86 to 94°]", "Se1": "1 Pu at 2.90 Å, 2 Pa at 2.91 Å and 3 Th at 2.97 Å", "Se2": "2 Pu at 2.90 Å, 1 Pa at 2.92 Å and 3 Th (1 at 2.95 and 2 at 2.97 Å)"}, "lowest_mixture_of_other_formulas": [{"formula": "Th2Se3", "space_group": "Pnma", "share_of_atoms": 0.417, "formation_energy_eV_per_atom": -1.975, "structure_is_from": "the Materials Project"}, {"formula": "ThPu5Se6", "space_group": "C2/m", "share_of_atoms": 0.3, "formation_energy_eV_per_atom": -1.892, "structure_is_from": "Alexandria"}, {"formula": "Th7Se12", "space_group": "P-6", "share_of_atoms": 0.158, "formation_energy_eV_per_atom": -2.038, "structure_is_from": "the Materials Project"}, {"formula": "Pa", "share_of_atoms": 0.125}], "energy_above_that_mixture_meV_per_atom": 31}, "notes_on_the_results": {"notes": ["Through its 6 Se, Th1 shares edges with 6 Th, 4 Pa and 2 Pu, and corners with 6 Pu. Through its 6 Se, Th2 shares edges with 6 Th, 2 Pa and 4 Pu, and corners with 6 Pa. Through its 6 Se, Pa shares edges with 6 Th, 2 Pa and 4 Pu, and corners with 6 Th. Through its 6 Se, Pu shares edges with 6 Th, 4 Pa and 2 Pu, and corners with 6 Th.", "The formation energy is relative to fcc Th, tetragonal Pa, distorted δ-Pu (not its usual form, antiferromagnetic in r²SCAN+rVV10, unlike the real metal) and trigonal Se.", "Thorium, protactinium and plutonium have no stable isotopes, so this crystal is radioactive."]}, "run_times": {"relaxation_and_ground_state": ["The learned potential PET-OMat, first guess at the structure, which DFT may not use (8 atoms): 12 s on 4 vCPUs (AMD EPYC).", "r²SCAN+rVV10 single point (8 atoms, 54 k-points, spin-polarised): 98 s on 4 vCPUs (Intel Xeon).", "r²SCAN+rVV10 single point, 32 runs (spin-polarised): from 29 s (8 atoms, 240 k-points, light settings) to 41 min (32 atoms, 120 k-points) on 16 vCPUs (Intel Xeon), summing to 87 min.", "r²SCAN+rVV10 relaxation, 3 runs (spin-polarised): from 3.9 min (8 atoms, 200 k-points, 7 steps) to 2.4 h (32 atoms, 120 k-points, 7 steps) on 16 vCPUs (Intel Xeon), summing to 2.6 h.", "r²SCAN+rVV10 single point with band energies (16 atoms, 240 k-points, bands at 154 k-points, spin-polarised): 3.5 min on 16 vCPUs (Intel Xeon).", "r²SCAN+rVV10 single point with density of states (16 atoms, 48 k-points, 384-point k-mesh for the density of states, spin-polarised): 78 s on 16 vCPUs (Intel Xeon).", "r²SCAN+rVV10+SOC single point with density of states (16 atoms, 48 k-points, 384-point k-mesh for the density of states): 18 min on 16 vCPUs (Intel Xeon).", "Together these used 71 vCPU-hours."]}}